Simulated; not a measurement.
{"material": "Hf0.5Zr0.5O2 with Sr on 3.12% of the cation sites and compensating vacancies on 1.56% of the O sites, as a (001) film at -3% biaxial strain", "series": ["Hf0.5Zr0.5O2 with 1 Sr on cation sites and 1 anion vacancy, in a cell of 32 formula units, as a (001) film: the strain changes", "Fluorite oxides with 1 Sr on cation sites and 1 anion vacancy, in a cell of 32 formula units, as a (001) film at -3% strain: the host changes", "Hf0.5Zr0.5O2 with 1 X on cation sites and 1 anion vacancy, in a cell of 32 formula units, as a (001) film at -3% strain: the element X changes"], "method": "Plane-wave PAW DFT in our DFT code, with static nuclei, in a neutral periodic cell of 32 formula units, Zr16Hf15SrO63. Structures were searched with the learned potential PET-MAD, which also proposed the steps, and relaxed on r²SCAN+rVV10's forces at the k-point (¼, ¼, ¼). Values in r²SCAN, PBEsol and LDA are each relaxed again in that functional, on its own lattice, and HSE06's are single points on the r²SCAN+rVV10 structures. Energies, gaps and charges are taken on four k-points that include Γ, after a search for lower electronic states, which also tries spin in the main method, and in the others if the gap is narrow. A gap is between the last filled and the first empty level there, a defect's included. The smooth cutoff is centred at 570 eV, or 510 eV in HSE06. The film is a bulk cell with no surfaces, whose plane is held at this strain from the same composition's stress-free polar phase (positive is tensile). It can stretch and shear out of that plane. The polar phase's long axis is a, its polar and spacer layers alternate along b, and its polar axis is c. Space groups are those of the pure oxides. Each phase was tested for a plateau by relaxing its atoms further, towards 0.001 eV/Å, and then its cell if they moved, and any fall of over 0.5 meV per formula unit was kept. The cations are in one fixed quasi-random arrangement. Coordinations are Hoppe's effective ones, with their weighted bond lengths. PET-MAD tried each compensating vacancy or guest anion on each site in turn, separately in each stress-free phase. The search for the tetragonal phase leans against forms in which Hf and Zr lose their eighth bond, and of two searches for a sevenfold phase, one that keeps it whole is preferred to one that half collapses. Each rival phase is clamped to the same plane, in the lowest of the orientations that fit it best. The polar phase has the film's named orientation, and is listed again in its own lowest one, which is the fair match for its rivals. Lattices are in the first one's axes. The orientations that are tried follow the pure phase's shape and symmetry, so with dopants or vacancies an untried one can lie lower. The other methods keep the main one's orientations, which needn't be their lowest, as the functionals differ in how far they favour a denser one. A phase that wasn't found may last in an orientation that fits less well. Two cells' levels are lined up by the mean electrostatic potential at their O atoms. There is no vibrational, surface or interface energy.", "known_errors": ["The checks against measurements give mean differences, for r²SCAN+rVV10 unless another method is named. Our marks were set beforehand. A value's is in brackets, and changes between compositions or stresses have to be within 50% of their size, with 80% going the right way.", "The polar phase's lattice constants, against measured ones of HfO2 with Ce, Y or Zr and of ZrO2: 0.6% off on 16 values (mark 1%). This met our marks.", "The HSE06 gap, against a film of Hf0.5Zr0.5O2: 6% too high on 1 value (mark 10%). This met our marks.", "The tetragonal phase's energy over the monoclinic's at 0 K, against the heats of that change in hot HfO2 and ZrO2: 28% too high on 2 values (mark 30%); the change is 98% off. This missed our marks.", "Whether the dopants with which one lab found a high remanent polarisation (Y, La, Sr, Ba, Nd, Sm and Er) favour polar over monoclinic HfO2, at 6.25%, more than those with a low one (Al, Ga, In, Mg, Co and Ni): 42 of 42 pairs go the right way. This met our marks. The order within either group wasn't tested.", "Which way HfO2's phases move with more Y, Sr, Ba, Mg or Ce, against experiment: 5 of 6 go the right way. This met our marks. The wrong one is Mg's.", "Other dopants weren't checked, nor the effects of vacancies or strain.", "VASP's r²SCAN+rVV10 differs by 6% on 23 energies (of 36 meV per formula unit on average).", "In undoped crystals, on 33 energies (of 47 meV per formula unit on average), the differences from the RPA are 6% for r²SCAN+rVV10, 33% for r²SCAN, 13% for PBEsol, 35% for LDA and 50% for HSE06.", "A doped cell's stress-free phases are searched twice, the second time harder. So a lower form may remain.", "Another quasi-random arrangement of the dopants changed 84 energies between phases by 24% on average, and 28 meV per formula unit at most."], "energy_over_the_polar_phase_meV_per_formula_unit": {"monoclinic (P2₁/c)": {"r²SCAN+rVV10": -15.9, "r²SCAN": -31.2, "PBEsol": -30.0, "LDA": -16.6, "HSE06": -37.4, "methods_agree_on_the_sign": "yes"}, "antipolar orthorhombic (Pbca)": {"r²SCAN+rVV10": -88.7, "r²SCAN": -83.4, "PBEsol": -82.5, "LDA": -87.2, "HSE06": -85.4, "methods_agree_on_the_sign": "yes"}, "tetragonal (P4₂/nmc)": {"r²SCAN+rVV10": 13.0, "r²SCAN": 13.2, "PBEsol": 10.4, "LDA": -2.4, "HSE06": 7.9, "methods_agree_on_the_sign": "no"}, "best-oriented polar": {"r²SCAN+rVV10": -61.8, "r²SCAN": -59.6, "PBEsol": -58.9, "LDA": -61.8, "HSE06": -63.6, "methods_agree_on_the_sign": "yes"}}, "lowest_of_these": {"r²SCAN+rVV10": "antipolar", "r²SCAN": "antipolar", "PBEsol": "antipolar", "LDA": "antipolar", "HSE06": "antipolar"}, "changes": {"from": "Hf0.5Zr0.5O2 with Sr on 3.12% of the cation sites and compensating vacancies on 1.56% of the O sites, as a (001) film at 0% biaxial strain", "the monoclinic (P2₁/c) phase's energy over that of the polar phase in the film's named orientation, in meV per formula unit": {"r²SCAN+rVV10": 4.5, "r²SCAN": 2.9, "PBEsol": 6.3, "LDA": 8.3, "HSE06": 4.8, "methods_agree_on_the_sign": "yes"}, "the antipolar orthorhombic (Pbca) phase's energy over that of the polar phase in the film's named orientation, in meV per formula unit": {"r²SCAN+rVV10": -73.7, "r²SCAN": -71.0, "PBEsol": -70.4, "LDA": -73.8, "HSE06": -74.4, "methods_agree_on_the_sign": "yes"}, "the tetragonal (P4₂/nmc) phase's energy over that of the polar phase in the film's named orientation, in meV per formula unit": {"r²SCAN+rVV10": -27.2, "r²SCAN": -26.3, "PBEsol": -25.8, "LDA": -35.6, "HSE06": -27.7, "methods_agree_on_the_sign": "yes", "note": "In the other case the tetragonal cell has lost many of its eighth bonds."}, "the best-oriented polar phase's energy over that of the polar phase in the film's named orientation, in meV per formula unit": {"r²SCAN+rVV10": -61.8, "r²SCAN": -59.6, "PBEsol": -58.9, "LDA": -61.8, "HSE06": -63.6, "methods_agree_on_the_sign": "yes"}, "the polar phase's gap, in eV": {"r²SCAN+rVV10": 0.16, "r²SCAN": 0.15, "PBEsol": 0.11, "LDA": 0.11, "HSE06": 0.17, "methods_agree_on_the_sign": "yes"}, "the polar phase's last filled and first empty levels, in eV": {"HSE06": [0.05, 0.22]}}, "phases": {"polar orthorhombic (Pca2₁)": {"search": "PET-MAD relaxed 17 starts, of which 17 kept this phase, and r²SCAN+rVV10 refined 1.", "r²SCAN+rVV10": {"a_b_c_A": [5.104, 4.895, 5.194], "angles_deg": [89.9, 90.2, 90.0], "volume_per_cation_site_A3": 32.44, "by_element": {"Sr": {"coordination": 6.2, "bond_A": 2.421, "bader_charge_e": 1.58}, "Hf": {"coordination": 6.7, "bond_A": 2.105, "bader_charge_e": 2.72}, "Zr": {"coordination": 6.6, "bond_A": 2.12, "bader_charge_e": 2.68}, "O": {"coordination": 3.4, "bond_A": 2.112, "bader_charge_e": -1.35}}, "mean_anion_shifts_from_fluorite_A": {"tetragonal_along_a": 0.333, "polar_along_c": 0.304, "antipolar_along_c": 0.306}, "mean_stress_in_the_plane_GPa": -14.7, "rms_shift_from_the_pure_phase_A": 0.13}, "r²SCAN": {"a_b_c_A": [5.119, 4.905, 5.207], "angles_deg": [89.9, 90.2, 90.0]}, "PBEsol": {"a_b_c_A": [5.095, 4.889, 5.19], "angles_deg": [89.9, 90.2, 90.0]}, "LDA": {"a_b_c_A": [5.051, 4.853, 5.151], "angles_deg": [89.9, 90.2, 90.0]}, "gap_eV": {"r²SCAN+rVV10": 4.21, "r²SCAN": 4.24, "PBEsol": 3.7, "LDA": 3.67, "HSE06": 5.33}, "lowest_sites_found": [{"what": "anion vacancy", "bonded_sites": ["Hf", "Sr", "Zr"], "nearest_dopant_A": 2.0}]}, "monoclinic (P2₁/c)": {"search": "PET-MAD relaxed 19 starts, of which 19 kept this phase, and r²SCAN+rVV10 refined 3.", "r²SCAN+rVV10": {"a_b_c_A": [5.104, 4.895, 5.404], "angles_deg": [97.4, 90.0, 90.0], "volume_per_cation_site_A3": 33.47, "by_element": {"Sr": {"coordination": 5.4, "bond_A": 2.382, "bader_charge_e": 1.58}, "Hf": {"coordination": 6.5, "bond_A": 2.098, "bader_charge_e": 2.71}, "Zr": {"coordination": 6.5, "bond_A": 2.111, "bader_charge_e": 2.67}, "O": {"coordination": 3.3, "bond_A": 2.106, "bader_charge_e": -1.35}}, "mean_stress_in_the_plane_GPa": -13.8}, "r²SCAN": {"a_b_c_A": [5.119, 4.905, 5.437], "angles_deg": [97.5, 90.0, 90.0]}, "PBEsol": {"a_b_c_A": [5.095, 4.889, 5.414], "angles_deg": [97.7, 90.0, 90.0]}, "LDA": {"a_b_c_A": [5.051, 4.853, 5.364], "angles_deg": [97.8, 90.0, 90.0]}, "gap_eV": {"r²SCAN+rVV10": 4.27, "r²SCAN": 4.33, "PBEsol": 3.77, "LDA": 3.72, "HSE06": 5.36}, "last_filled_and_first_empty_levels'_shifts_from_the_polar_phase_eV": {"HSE06": [-0.08, -0.05]}, "lowest_sites_found": [{"what": "anion vacancy", "bonded_sites": ["Hf", "Sr", "Zr"], "nearest_dopant_A": 2.0}]}, "antipolar orthorhombic (Pbca)": {"search": "PET-MAD relaxed 17 starts, of which 17 kept this phase, and r²SCAN+rVV10 refined 2.", "r²SCAN+rVV10": {"a_b_c_A": [5.104, 4.895, 5.302], "angles_deg": [89.8, 89.9, 90.0], "volume_per_cation_site_A3": 33.11, "by_element": {"Sr": {"coordination": 6.2, "bond_A": 2.446, "bader_charge_e": 1.59}, "Hf": {"coordination": 6.7, "bond_A": 2.121, "bader_charge_e": 2.72}, "Zr": {"coordination": 6.7, "bond_A": 2.139, "bader_charge_e": 2.68}, "O": {"coordination": 3.4, "bond_A": 2.13, "bader_charge_e": -1.35}}, "mean_stress_in_the_plane_GPa": -3.9}, "r²SCAN": {"a_b_c_A": [5.119, 4.905, 5.315], "angles_deg": [89.8, 90.0, 90.0]}, "PBEsol": {"a_b_c_A": [5.095, 4.889, 5.295], "angles_deg": [89.8, 89.9, 90.0]}, "LDA": {"a_b_c_A": [5.051, 4.853, 5.255], "angles_deg": [89.8, 89.9, 90.0]}, "gap_eV": {"r²SCAN+rVV10": 4.49, "r²SCAN": 4.5, "PBEsol": 3.94, "LDA": 3.93, "HSE06": 5.61}, "last_filled_and_first_empty_levels'_shifts_from_the_polar_phase_eV": {"HSE06": [-0.18, 0.11]}, "lowest_sites_found": [{"what": "anion vacancy", "bonded_sites": ["Hf", "Hf", "Sr"], "nearest_dopant_A": 2.0}]}, "tetragonal (P4₂/nmc)": {"search": "PET-MAD relaxed 17 starts, of which 17 kept this phase, and r²SCAN+rVV10 refined 1.", "r²SCAN+rVV10": {"a_b_c_A": [5.104, 4.895, 5.244], "angles_deg": [90.4, 90.1, 90.0], "volume_per_cation_site_A3": 32.75, "by_element": {"Sr": {"coordination": 6.8, "bond_A": 2.422, "bader_charge_e": 1.58}, "Hf": {"coordination": 6.5, "bond_A": 2.115, "bader_charge_e": 2.73}, "Zr": {"coordination": 6.5, "bond_A": 2.132, "bader_charge_e": 2.69}, "O": {"coordination": 3.3, "bond_A": 2.127, "bader_charge_e": -1.36}}, "mean_stress_in_the_plane_GPa": -9.8, "rms_shift_from_the_pure_phase_A": 0.17, "share_of_Hf_and_Zr_with_eight_bonds_of_those_that_vacancies_allow": 0.96}, "r²SCAN": {"a_b_c_A": [5.119, 4.905, 5.287], "angles_deg": [90.0, 90.2, 90.0]}, "PBEsol": {"a_b_c_A": [5.095, 4.889, 5.23], "angles_deg": [90.4, 90.1, 90.0]}, "LDA": {"a_b_c_A": [5.051, 4.853, 5.163], "angles_deg": [90.3, 90.1, 90.0]}, "gap_eV": {"r²SCAN+rVV10": 4.48, "r²SCAN": 4.5, "PBEsol": 3.97, "LDA": 3.92, "HSE06": 5.62}, "last_filled_and_first_empty_levels'_shifts_from_the_polar_phase_eV": {"HSE06": [0.01, 0.3]}, "lowest_sites_found": [{"what": "anion vacancy", "bonded_sites": ["Hf", "Hf", "Sr", "Zr"], "nearest_dopant_A": 2.0}]}, "best-oriented polar": {"search": "PET-MAD relaxed 18 starts, of which 18 kept this phase, and r²SCAN+rVV10 refined 1.", "r²SCAN+rVV10": {"a_b_c_A": [5.104, 4.895, 5.319], "angles_deg": [89.9, 90.2, 90.0], "volume_per_cation_site_A3": 33.22, "by_element": {"Sr": {"coordination": 6.2, "bond_A": 2.435, "bader_charge_e": 1.59}, "Hf": {"coordination": 6.7, "bond_A": 2.12, "bader_charge_e": 2.72}, "Zr": {"coordination": 6.6, "bond_A": 2.134, "bader_charge_e": 2.68}, "O": {"coordination": 3.3, "bond_A": 2.128, "bader_charge_e": -1.35}}, "mean_stress_in_the_plane_GPa": -4.9}, "r²SCAN": {"a_b_c_A": [5.119, 4.905, 5.335], "angles_deg": [89.9, 90.2, 90.0]}, "PBEsol": {"a_b_c_A": [5.095, 4.889, 5.312], "angles_deg": [89.9, 90.2, 90.0]}, "LDA": {"a_b_c_A": [5.051, 4.853, 5.269], "angles_deg": [89.9, 90.2, 90.0]}, "gap_eV": {"r²SCAN+rVV10": 4.18, "r²SCAN": 4.21, "PBEsol": 3.68, "LDA": 3.65, "HSE06": 5.29}, "last_filled_and_first_empty_levels'_shifts_from_the_polar_phase_eV": {"HSE06": [-0.09, -0.13]}}, "non-polar orthorhombic (Pbcn)": {"not_found": "It wasn't found without stress, so it wasn't tried as a film."}}, "r²SCAN+rVV10_structure_of_the_polar_phase": {"cell_A": [[10.208, 0.0, 0.0], [0.0, 9.789, 0.0], [-0.039, 0.016, 10.387]], "fractional_positions": {"Sr": "0.9978 0.9791 0.0014", "Hf": "0.0198 0.0124 0.4965; 0.9852 0.2402 0.7473; 0.0190 0.5082 0.4982; 0.9833 0.7394 0.2585; 0.2684 0.2412 0.4994; 0.2716 0.7423 0.5009; 0.4824 0.2412 0.2492; 0.4840 0.2402 0.7498; 0.5112 0.5060 0.0017; 0.5182 0.5100 0.5025; 0.4815 0.7416 0.2527; 0.7370 0.0154 0.7462; 0.7695 0.2424 0.9982; 0.7697 0.2408 0.4986; 0.7472 0.7364 0.0126", "Zr": "0.9870 0.2402 0.2466; 0.0146 0.5181 0.0008; 0.9891 0.7359 0.7315; 0.2340 0.0133 0.2524; 0.2337 0.0132 0.7492; 0.2606 0.2365 0.9981; 0.2341 0.5122 0.2491; 0.2351 0.5086 0.7515; 0.2706 0.7434 0.9986; 0.5196 0.0137 0.9993; 0.5188 0.0135 0.4990; 0.4862 0.7416 0.7501; 0.7363 0.0161 0.2467; 0.7332 0.5066 0.2539; 0.7369 0.5077 0.7564; 0.7642 0.7424 0.5032", "O": "0.1314 0.1482 0.1274; 0.1234 0.1535 0.3765; 0.1290 0.1510 0.6206; 0.1259 0.1597 0.8667; 0.0633 0.4205 0.1818; 0.1869 0.4146 0.4336; 0.0652 0.4164 0.6813; 0.1861 0.4210 0.9400; 0.1253 0.6626 0.1245; 0.1231 0.6502 0.3765; 0.1342 0.6476 0.6204; 0.1157 0.6549 0.8722; 0.0623 0.9188 0.2280; 0.1944 0.9207 0.4512; 0.0594 0.9189 0.6910; 0.1986 0.9089 0.9241; 0.3830 0.1033 0.1226; 0.3729 0.1051 0.3748; 0.3823 0.1052 0.6239; 0.3739 0.1013 0.8732; 0.3133 0.3374 0.1869; 0.4377 0.3387 0.4344; 0.3156 0.3383 0.6822; 0.4337 0.3373 0.9302; 0.3797 0.6023 0.1269; 0.3721 0.6033 0.3763; 0.3826 0.6025 0.6251; 0.3697 0.6040 0.8757; 0.3167 0.8399 0.1839; 0.4393 0.8392 0.4314; 0.3166 0.8368 0.6833; 0.4500 0.8351 0.9379; 0.6289 0.1532 0.1231; 0.6228 0.1516 0.3726; 0.6314 0.1524 0.6235; 0.6208 0.1491 0.8739; 0.5626 0.4126 0.1835; 0.6858 0.4140 0.4353; 0.5668 0.4152 0.6880; 0.6855 0.4183 0.9386; 0.6237 0.6454 0.1318; 0.6187 0.6499 0.3787; 0.6333 0.6468 0.6301; 0.6160 0.6451 0.8801; 0.5727 0.9088 0.1789; 0.6894 0.9158 0.4313; 0.5671 0.9155 0.6834; 0.7115 0.9173 0.9330; 0.8728 0.1153 0.1288; 0.8738 0.1027 0.3748; 0.8814 0.1025 0.6205; 0.8648 0.1190 0.8649; 0.8176 0.3454 0.1769; 0.9349 0.3401 0.4295; 0.8147 0.3401 0.6765; 0.9279 0.3578 0.9175; 0.8744 0.6068 0.1262; 0.8701 0.6045 0.3768; 0.8810 0.5980 0.6246; 0.8719 0.6470 0.8820; 0.8272 0.8470 0.1679; 0.9397 0.8317 0.4476; 0.8162 0.8389 0.6870"}}, "notes_on_the_results": {"doubts": ["Of the Hf and Zr that could have eight bonds in the tetragonal cell, fewer keep them in r²SCAN (52%) than in r²SCAN+rVV10 (96%). So that cell has distorted there, and part of the difference between the functionals is one of structure."]}, "run_times": ["one phase's search with PET-MAD, and its r²SCAN+rVV10 relaxations in our DFT code, 5 runs (95 atoms): 459 to 1,059 s each on 4 vCPUs (AMD EPYC).", "one phase's search with PET-MAD, and its r²SCAN+rVV10 relaxations in our DFT code, 5 runs (95 atoms): 551 to 1,806 s each on 8 vCPUs (AMD EPYC).", "tighter r²SCAN+rVV10 relaxations of the phases in our DFT code, 6 runs (95 atoms): 57 to 91 s each on 8 vCPUs (AMD EPYC 9755, Intel Xeon).", "one phase's r²SCAN+rVV10 relaxations in our DFT code as a clamped film, with starts and steps from PET-MAD, 5 runs (95 atoms): 147 to 344 s each on 8 vCPUs (AMD EPYC, AMD EPYC 9755, Intel Xeon).", "r²SCAN+rVV10 single points in our DFT code, with a search for lower electronic states and Bader charges (95 atoms): 1,678 s on 8 vCPUs (AMD EPYC 9755).", "the phases, bands and saddle relaxed again in r²SCAN, in our DFT code, with steps from PET-MAD (95 atoms): 1,920 s on 8 vCPUs (AMD EPYC 9755).", "tighter r²SCAN relaxations of the phases in our DFT code (95 atoms): 565 s on 8 vCPUs (AMD EPYC 9755).", "r²SCAN single points in our DFT code, with a search for lower electronic states (95 atoms): 856 s on 8 vCPUs (AMD EPYC 9755).", "the phases, bands and saddle relaxed again in PBEsol, in our DFT code, with steps from PET-MAD (95 atoms): 1,411 s on 8 vCPUs (AMD EPYC 9755).", "tighter PBEsol relaxations of the phases in our DFT code (95 atoms): 199 s on 8 vCPUs (AMD EPYC 9755).", "PBEsol single points in our DFT code, with a search for lower electronic states (95 atoms): 243 s on 8 vCPUs (AMD EPYC 9755).", "the phases, bands and saddle relaxed again in LDA, in our DFT code, with steps from PET-MAD (95 atoms): 1,336 s on 8 vCPUs (AMD EPYC 9755).", "tighter LDA relaxations of the phases in our DFT code (95 atoms): 185 s on 8 vCPUs (AMD EPYC 9755).", "LDA single points in our DFT code, with a search for lower electronic states (95 atoms): 151 s on 8 vCPUs (AMD EPYC 9755).", "HSE06 single points in our DFT code, with a search for lower electronic states (95 atoms): 72 s on one H100."]}